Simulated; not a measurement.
{"formula": "MgMoTeO6", "space_group": "P2_12_12", "property": "point defect", "of": {"defect": "Al on Mg's site"}, "method": {"name": "r²SCAN+rVV10 supercell at one k-point, searched from several starting structures in PBEsol, corrected for its size, and set against HSE06's band edges", "program": "VASP 6.6.1, with our DFT code for the band edges and the permittivity, and pydefect 0.10.1 for the correction", "known_error": "Twenty donors' levels were 0.15 eV from measured ones on average, but the seven deeper than 0.1 eV were 0.4 off and the worst 1.4; formation energies were 0.5 eV off for Schottky and Frenkel pairs, nearly all in halides, and a like calculation of neutral oxygen vacancies was 0.8 eV off."}, "notes": ["Charges from +1 to −1 were calculated, in a supercell of 72 atoms whose images lie 10.3 Å apart. There, at one mean-value k-point, away from Γ, VASP relaxed ten defect structures with PBEsol, and then, with r²SCAN+rVV10, the best at each charge that the defect held. A relaxation stops, often at its first step in the second functional, once it is predicted to gain under 4 meV more in the first or 8 meV in the second, and that gain is counted. One that runs out of steps may have up to 50 meV left. The size correction (after Kumagai and Oba) uses a static permittivity of 6 to 21 by axis.", "Only the nearest neighbours are listed, so longer bonds may be left out. In such a compound of Mo, HSE06's gap may be too wide as well as too narrow, and the levels' depths err with it. The edges' error also passes into the formation energies of charged states, and of those with a shallow or localised carrier.", "The remaining notes are on the crystal's structure and ground state.", "In a wide-gap oxide of Ti, V, Nb, Ta, Mo or W, the gap in r²SCAN+rVV10 is typically 0 to 15% below the measured edge of absorption, by our tests."], "caution": "Some of these results are doubtful; see the notes after them.", "structure": {"cell": {"a": 5.02, "b": 5.255, "c": 8.816}, "sites": [["Mg", "2a", 0, 0, 0.0317], ["Mo", "2b", 0, 0.5, 0.6889], ["Te", "2b", 0, 0.5, 0.2465], ["O", "4c", 0.1492, 0.2831, 0.5721], ["O", "4c", 0.2233, 0.671, 0.1065], ["O", "4c", 0.2346, 0.1733, 0.2068]], "relaxed_in": "r²SCAN+rVV10", "starting_structure": "a measured one from the Crystallography Open Database"}, "values": {"host_band_gap_eV": 4.19, "stable_charges": [1, 0], "further_charges_may_be_stable": true, "transition_levels": [{"charges": "+1/0", "above_valence_band_eV": 3.18, "below_conduction_band_eV": 1.01, "kind": "electron localised at the defect"}], "formation_energy_with_fermi_level_at_valence_band_top_eV": {"+1": -1.84, "0": 1.33}, "formation_energy_with_fermi_level_in_mid_gap_eV": 0.25, "growth_for_these_energies": {"favours_the_defect": "most", "chemical_potentials_from_elements_at_0_K_eV": {"Al": -6.05, "Mg": -5.08}, "in_equilibrium_with": ["the phases into which the crystal would decompose, in its place", "elemental Te", "solid MoTe₂O₇ from the Materials Project", "solid TeO₂ from the Materials Project", "solid MgMoO₄ (structure by analogy)", "solid Al₂MoO₄(TeO₃)₂ (structure by analogy)"]}, "unpaired_electrons": {"+1": 0, "0": 1}, "capture_of_a_carrier": {"charge_before": 0, "captures": "hole", "zero_phonon_line_eV": 3.18, "relaxation_energy_eV": 1.02, "mean_phonon_energy_meV": 69, "huang_rhys_factor": 14.7, "classical_barrier_to_nonradiative_capture_eV": 1.14, "emission_peak_if_radiative_eV": 2.15, "emission_width_at_300_K_eV": 0.67}}, "ground_state": {"method": "r²SCAN+rVV10", "program": "our DFT code", "energy_above_hull_meV_per_atom": 11, "magnetic_order": "none"}, "notes_on_the_results": {"notes": ["Aligned by the mean electrostatic potential, HSE06's valence-band top lies 0.55 eV below r²SCAN+rVV10's, and its conduction-band bottom 0.33 eV above r²SCAN+rVV10's, whose gap is 3.31 eV with the supercell's settings. These values leave out spin–orbit coupling, which narrows the ground state's gap by 0.03 eV. Unless it is said below, a deep level stays put while those edges move, so its depth changes by that edge's shift.", "At the level (+1/0) the electron is localised on a single Mo (one with 4 O neighbours). Its energy is taken from the orbital that it fills, in the distorted cell with that orbital empty, since r²SCAN would spread it out, and moves with the conduction-band bottom from r²SCAN to HSE06. It isn't known whether the defect can turn negative, since no starting structure put a second electron into the first one's distortion.", "At a charge of +1, it has 6 O at 1.91 to 1.99 Å, where Mg had 6 O at 2.05 to 2.16 Å. At a charge of 0 the defect has the localised electron. 67% of its orbital is on one Mo, with 13% in all on two O nearby. The Mo's 4 bonds to O, of 1.70 to 1.88 Å, lengthen by between 0.03 and 0.09 Å.", "These energies put the crystal 11 meV per atom above its competing phases of other formulas, which is within the functional's error, so it is taken as level with them, which narrows the chemical potentials' range or fixes them.", "At a charge of 0 the defect can capture a hole from the valence-band top, which frees 3.18 eV. The atoms then move, by 2.5 amu^½ Å in mass-weighted distance, and give 1.02 eV to phonons, so the emission peaks at 2.15 eV. Of that relaxation, 0.29 eV is the correction for the cell's size, mostly for the ions' polarisation beyond it. The motion and its forces are only those within the cell. By the forces that set off that motion, the phonons' mean energy is 69 meV, and so the Huang–Rhys factor is 15. That makes the band 0.63 eV wide at half its height in the cold, and 0.67 eV at 300 K. The two states' parabolas cross 1.1 eV up, which is the classical barrier to capture without light. Any error in HSE06's gap passes into these energies. Stiff modes rule the phonons' mean energy, so the Huang–Rhys factor is a lower bound. The hole is taken from its band's edge, though by this method it first traps itself in this crystal, by 0.55 eV, which would lower the zero-phonon line by as much. In our tests in GaN, this method's emission peaks were 0.15 to 0.9 eV too low.", "At a charge of −1 the extra electrons spread widely from each of the search's usual starting structures that settled in PBEsol, whose conduction band lies too low. So four distorted starting structures were relaxed again at a k-point where that band lies 0.12 eV higher. None gave a settled structure with those electrons localised in the gap. A DX centre isn't ruled out.", "By this method an electron also traps itself in the perfect crystal, by 0.62 eV, so no more than the rest of its depth binds it to the defect.", "O₂ is taken as no richer than at 1000 K and 1 bar, and all else is at 0 K. With the Fermi level less than 1.84 eV above the valence-band top its energy is below zero, so it would form until it had pushed the Fermi level back."]}, "run_times": {"this_property": ["Our DFT code, r²SCAN single point, 2 runs (18 atoms): 19 s (48 k-points) and 27 s (150 k-points) on 4 vCPUs (AMD EPYC).", "Our DFT code, r²SCAN single point with band energies (18 atoms, 48 k-points, bands at 72 k-points): 12 s on 16 vCPUs (AMD EPYC).", "Our DFT code, r²SCAN single point with band energies, 3 runs (18 atoms): from 19 s (48 k-points, bands at 27 k-points) to 22 s (72 k-points, bands at 4 k-points) on 4 vCPUs (AMD EPYC), summing to 63 s.", "Our DFT code, HSE06 single point with band energies (18 atoms, 24 k-points, bands at 6 k-points): 81 s on 16 vCPUs (AMD EPYC).", "Our DFT code, r²SCAN DFPT Γ-point phonons, permittivity and Born charges with their ground state (18 atoms, 48 k-points, further k-points of its own for the field's response): 58 s on 16 vCPUs (AMD EPYC).", "pydefect, finite-size charge corrections, 16 runs: 2 to 4 s each on 4 vCPUs (AMD EPYC), summing to 37 s.", "Its runs, timed or not, include those on the perfect crystal, and any on an element, but not those behind its hull of competing phases."]}}